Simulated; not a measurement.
{"formula": "La2NiPt3Ge4", "space_group": "P-4m2", "property": "orbital make-up of the electronic states", "method": {"name": "r²SCAN, with Löwdin's projections of the states", "program": "our DFT code", "known_error": "In our tests on 61 crystals, our DFT code and VASP agreed within 0.05 eV on a centre and 1 point on a share nine times in ten, but another choice of orbitals often changes a share by 10 to 60% of itself, and typically moves a centre by 0.1 eV, or by 0.3 for an early metal's d and 0.7 for a metal's p."}, "notes": ["Our DFT code projects the states on free atoms' orbitals, made orthogonal by Löwdin's method, and our own script averages over energy, so counts and shares are approximate.", "A shell's centre is the mean energy of the middle 80% of its filled states, over all its element's atoms, and its marks are the means around their 10% and 90% points. Its count includes its share of the bonds, so a formally empty shell has one too.", "Energies are from the Fermi level, and states are counted down to −12 eV, or −17 for La 5d, Ge 4s and Ge 4p. A shell may have gaps between its marks, so its centre is a mean and needn't be a level. Weight in a distant band can pull a mark far out, and the centre too.", "Densities of states are of both spins, and are converged to about 5%, except beside narrow peaks and in dips. Those at the Fermi level are averaged over about 0.1 eV, so beside a steep edge they take in its tail.", "The rest of the states lies in shells that aren't named, such as most elements' outer s, or in no orbital, as between the atoms. Most metals' empty p shells aren't projected on, so their neighbours' counts and shares take in part of that weight.", "The d shell of La is wide enough to take in part of the neighbours' states, so its weight in the filled states and at the Fermi level can be too high.", "The f shell of La is empty in the free atom, so its count is mixed in from other states, and its weight in the filled states and at the Fermi level depends much on the projection.", "These states are calculated without spin–orbit coupling, which would split Pt 5d."], "structure": {"cell": {"a": 4.361, "c": 9.992}, "sites": [["La", "2g", 0, 0.5, 0.2496], ["Ni", "1a", 0, 0, 0], ["Pt", "1b", 0.5, 0.5, 0], ["Pt", "2g", 0, 0.5, 0.6252], ["Ge", "1c", 0.5, 0.5, 0.5], ["Ge", "1d", 0, 0, 0.5], ["Ge", "2g", 0, 0.5, 0.8775]], "relaxed_in": "r²SCAN", "starting_structure": "a calculated one from the Alexandria database"}, "values": {"filled_shells": {"La 5d": {"electrons_per_atom": 2.2, "centre_eV": -2.81, "lower_mark_eV": -8.2, "upper_mark_eV": -0.3}, "La 4f": {"electrons_per_atom": 0.2, "centre_eV": -2.11, "lower_mark_eV": -5.6, "upper_mark_eV": -0.3}, "Ni 3d": {"electrons_per_atom": 8.9, "centre_eV": -1.67, "lower_mark_eV": -2.7, "upper_mark_eV": -0.6}, "Pt 5d": {"electrons_per_atom": 8.9, "centre_eV": -4.02, "lower_mark_eV": -5.8, "upper_mark_eV": -2.0}, "Ge 4s": {"electrons_per_atom": 1.4, "centre_eV": -9.11, "lower_mark_eV": -10.9, "upper_mark_eV": -3.0}, "Ge 4p": {"electrons_per_atom": 2.8, "centre_eV": -3.62, "lower_mark_eV": -6.4, "upper_mark_eV": -0.7}}, "states_at_the_fermi_level_per_eV_per_atom": 0.58, "mean_states_per_eV_per_atom_in_ranges_from_the_fermi_level": {"−1.5 to 0 eV": 0.67, "−0.3 to 0 eV": 0.55, "0 to 0.3 eV": 0.53, "0 to 1.5 eV": 0.37}, "shares_at_the_fermi_level_percent": {"Ge 4p": 28, "La 5d": 26, "Pt 5d": 16, "Ni 3d": 16, "Ge 4s": 4, "La 4f": 3, "the rest": 6}, "states_at_the_fermi_level_per_eV_per_atom_of_its_element": {"La 5d": 0.74, "La 4f": 0.099, "Ni 3d": 0.95, "Pt 5d": 0.32, "Ge 4s": 0.064, "Ge 4p": 0.4}}, "ground_state": {"method": "r²SCAN", "program": "our DFT code", "energy_above_hull_meV_per_atom": 9, "magnetic_order": "none"}, "notes_on_the_results": {"notes": ["Within 1.5 eV of the Fermi level the density of states, per eV and atom and averaged over about 0.1 eV, is highest (1.17) at the lower end of that range. Within 1.5 eV of the Fermi level it is lowest (0.23) at +1.30 eV."]}, "run_times": {"this_property": ["Our DFT code, r²SCAN single point with density of states (10 atoms, 256 k-points, 1,575-point k-mesh for the density of states): 35 s on 16 vCPUs (AMD EPYC)."]}}